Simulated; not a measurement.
{"formula": "WMoS4", "space_group": "P-6m2", "property": "Seebeck coefficient against doping and temperature", "of": {"carriers": "holes"}, "method": {"name": "Boltzmann equation at a constant relaxation time, on r²SCAN's bands with spin–orbit coupling and without rVV10", "program": "The DFT code and BoltzTraP2 26.3.1", "known_error": "In our tests on 18 doped crystals with gaps under 1 eV in r²SCAN, it missed 76 measured coefficients by 24 μV/K in the median, and nine in ten by under 100. Our checks add no k-points between the lines that a note describes, so a value can occasionally be off by several times what they show, above all where many bands cross near an edge, as in a supercell."}, "notes": ["Each mass is that of one parabolic band with as many holes and the same conductivity or Seebeck coefficient. Those are of the holes alone, and count the undoped crystal's own among them.", "The values without an axis are for grains of all orientations side by side.", "While one sign of carrier conducts, the coefficient depends on how the relaxation time changes with energy, and not on its length. The second set of values has scattering in proportion to the density of states, which in doped crystals missed measurements by more, nearly always falling short, and sometimes had the wrong sign.", "Doping only moves the Fermi level in the static crystal's bands, which is crude at 10²¹ per cm³. Phonon drag and polarons are left out, and whether the crystal can be so doped or so heated isn't calculated."], "caution": "Some of these results are doubtful; see the notes after them.", "structure": {"cell": {"a": 3.171, "c": 12.464}, "sites": [["W", "1a", 0, 0, 0], ["Mo", "1d", "1/3", "2/3", 0.5], ["S", "2g", 0, 0, 0.3751], ["S", "2h", "1/3", "2/3", 0.1253]], "relaxed_in": "r²SCAN+rVV10", "starting_structure": "a calculated one from the Alexandria database"}, "values": {"net_doping_per_cm3": [1e+18, 1e+19, 1e+20, 1e+21], "seebeck_coefficient_microvolt_per_K": {"300 K": [451, 257, 94, 36], "600 K": [538, 342, 156, 63], "900 K": [441, 392, 205, 88]}, "seebeck_coefficient_with_scattering_by_density_of_states_microvolt_per_K": {"300 K": [405, 214, 62, 9], "600 K": [491, 295, 116, 19], "900 K": [506, 343, 156, 31]}, "seebeck_coefficient_by_axis_microvolt_per_K": {"a": {"300 K": [452, 259, 97, 32], "600 K": [545, 349, 166, 58], "900 K": [442, 403, 216, 83]}, "c": {"300 K": [448, 253, 85, 90], "600 K": [517, 320, 125, 114], "900 K": [438, 354, 160, 130]}}, "conductivity_over_relaxation_time_1e18_per_ohm_m_s": {"300 K": [0.039, 0.38, 3.7, 28], "600 K": [0.037, 0.36, 3.5, 28], "900 K": [0.043, 0.34, 3.3, 28]}, "conductivity_over_relaxation_time_by_axis_1e18_per_ohm_m_s": {"a": {"300 K": [0.042, 0.42, 4.1, 39], "600 K": [0.041, 0.41, 4.1, 39], "900 K": [0.05, 0.4, 4.0, 38]}, "c": {"300 K": [0.031, 0.31, 2.9, 5.8], "600 K": [0.027, 0.27, 2.4, 7.6], "900 K": [0.027, 0.22, 1.9, 9.2]}}, "undoped_seebeck_coefficient_microvolt_per_K": {"600 K": -71, "900 K": -49}, "undoped_seebeck_coefficient_with_scattering_by_density_of_states_microvolt_per_K": {"600 K": 595, "900 K": 431}, "undoped_seebeck_coefficient_by_axis_microvolt_per_K": {"a": {"600 K": -142, "900 K": -66}, "c": {"600 K": 239, "900 K": 26}}, "undoped_conductivity_over_relaxation_time_1e18_per_ohm_m_s": {"600 K": 0.00059, "900 K": 0.025}, "undoped_conductivity_over_relaxation_time_by_axis_1e18_per_ohm_m_s": {"a": {"600 K": 0.00072, "900 K": 0.03}, "c": {"600 K": 0.00033, "900 K": 0.014}}, "undoped_carriers_of_each_sign_per_cm3": {"600 K": 8100000000000000.0, "900 K": 3.7e+17}, "fermi_level_below_the_valence_band_top_eV": {"300 K": [-0.07, -0.01, 0.1, 0.45], "600 K": [-0.2, -0.07, 0.08, 0.44], "900 K": [-0.34, -0.16, 0.04, 0.42]}, "conductivity_mass_in_electron_masses": {"300 K": [0.73, 0.73, 0.76, 1.0], "600 K": [0.77, 0.77, 0.8, 0.99], "900 K": [0.82, 0.82, 0.85, 0.99]}, "seebeck_mass_in_electron_masses": {"300 K": [0.72, 0.72, 0.72, 1.2], "600 K": [0.71, 0.71, 0.7, 1.1], "900 K": [0.72, 0.72, 0.72, 1.0]}, "highest_power_factor_over_relaxation_time_1e10_W_per_m_K2_s": {"300 K": 3.6, "600 K": 11, "900 K": 22}, "doping_at_that_power_factor_per_cm3": {"300 K": 1e+21, "600 K": 1e+21, "900 K": 1e+21}, "seebeck_coefficient_at_that_power_factor_microvolt_per_K": {"300 K": 36, "600 K": 63, "900 K": 88}, "with_a_coefficient_of_at_least_100_microvolt_per_K": {"highest_power_factor_over_relaxation_time_1e10_W_per_m_K2_s": {"300 K": 3.5, "600 K": 8.6, "900 K": 18}, "doping_at_that_power_factor_per_cm3": {"300 K": 5e+19, "600 K": 1e+20, "900 K": 6e+20}, "seebeck_coefficient_at_that_power_factor_microvolt_per_K": {"300 K": 136, "600 K": 151, "900 K": 101}}, "gap_of_these_bands_eV": 0.98}, "ground_state": {"method": "r²SCAN+rVV10", "program": "dft", "energy_above_hull_meV_per_atom": 0, "magnetic_order": "none"}, "notes_on_the_results": {"notes": ["The undoped crystal's own electrons and holes change the coefficient by 10 μV/K or more up to 10¹⁸ per cm³ at 900 K, and the second set's often at heavier doping and lower temperature too. Those values hang on the gap, and on giving electrons and holes the same relaxation time. r²SCAN usually makes a gap too narrow. HSE06 gives these bands a gap of 1.34 eV.", "The bands have a gap of 0.98 eV, against a gap of 1.00 eV without spin–orbit coupling.", "The sums count the calculated bands' states within 1.2 eV of the band edges, with BoltzTraP2's limit on the Fermi function's argument (fd._FD_XMAX) set to 60. For the second set, our script finds the mean squared velocity at each energy in bins of 0.005 meV, on up to eight randomly shifted k-meshes.", "BoltzTraP2 interpolated the bands from 399 k-points that symmetry leaves distinct, and misses further points near the edges by about 1 meV. The crystal's lattice planes lie up to 12.5 Å apart, so each k-point near a band edge was put on a line of 12 across the zone, at right angles to those planes. As a check, the sums were repeated with lines of half as many, and with a Fourier series that is smoother from one line to the next, each time with other random shifts. That changes the given tables of Seebeck coefficients and conductivities by 5% or less, with a coefficient's size taken as at least 86 μV/K and at most 500.", "The undoped values hang on the gap, and the coefficient above all on the assumption that electrons and holes have the same relaxation time. At 600 and 900 K the two sets disagree even in its sign, so the bands alone don't settle it. At 600 K they hold only for a perfect crystal, since a real one's defects can outnumber so few carriers. At 300 K so few carriers cross the gap that they aren't given.", "The highest power factor is sought among the dopings of 10¹⁷ to 10²¹ per cm³ that give the coefficient the carriers' own sign, and leave the Fermi level within 0.5 eV of the gap. At 300, 600 and 900 K it is still rising at one of those limits. At 300, 600 and 900 K its coefficient is under 100 μV/K in size, so the carriers' own conduction of heat would leave a poor thermoelectric.", "The remaining notes are on the crystal's structure and ground state.", "The crystal's relaxation began in space group P3m1 with 6 atoms in the primitive cell, and ended within 0.03 Å of the higher symmetry of space group P-6m2.", "At its size, the gap in r²SCAN+rVV10 is typically 20 to 40% too narrow, by our tests, and can be under half the real one."]}, "run_times": {"this_property": ["r²SCAN single point, 2 runs (6 atoms): 5 s (98 k-points) and 8 s (432 k-points) on 4 vCPUs (AMD EPYC).", "r²SCAN single point with band energies, 2 runs (6 atoms, 225 k-points): 5 s (bands at 17 k-points) and 13 s (bands at 179 k-points) on 4 vCPUs (AMD EPYC).", "r²SCAN+SOC single point with band energies, 2 runs (6 atoms, 225 k-points): 10 s (bands at 116 k-points) and 11 s (bands at 50 k-points) on 16 vCPUs (AMD EPYC).", "r²SCAN+SOC single point with band energies, 3 runs (6 atoms, 225 k-points): from 14 s (bands at 15 k-points) to 59 s (bands at 132 k-points) on 4 vCPUs, summing to 2.0 min.", "BoltzTraP2, band interpolation and Boltzmann transport, 3 runs (6 atoms, 12 bands): from 22 s to 27 s (both of those: 399 irreducible k-points) on 4 vCPUs (Intel Xeon), summing to 73 s.", "Together these used 20 vCPU-minutes."]}}